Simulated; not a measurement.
{"material": "amorphous SiO₂/largely crystalline HfO₂ with an oxide layer of 75% Lu and 25% Pm", "family": "dipole layers between amorphous silica and largely crystalline hafnia", "design": {"dopant": "Pm", "codopant": "Lu", "share": 75}, "added_cations_1e14_per_cm2": {"Lu": 5.44, "Pm": 1.81}, "method": "Learned potentials made this structure. NEP89 quenched the two films, and PET-MAD relaxed them, and then, with every mass set to 25 u, melted the middle of the stack at 5000 K, held it at 3200 K for 4.5 ps, cooled it to 1400 K in 9 ps and then to 100 K, and relaxed it. r²SCAN in our DFT code at 500 eV (PAW, Γ point, dipole correction) then relaxed it for up to 12 steps, towards 0.12 eV/Å. Atoms tagged 0 stayed where the potentials put them, and those tagged 2 moved as one body. The undoped stacks' and crystalline oxides' values were calculated beforehand in our DFT code, with the same PAW files. A threshold shift is the vacuum step of a blank, which is the same stack with a layer of HfO₂, less this stack's. The learned potential is poor for open 4f shells, so it melted La in place of Pm, and only the DFT relaxation tells the two apart. There Pm is trivalent, with its 4f electrons held in the core, so their levels are left out of the gap.", "check_against_measurements": "This method missed its check: for six elements, differences between mean shifts were 0.32 V off, where 0.25 was allowed and predicting no change gives 0.44. That supports a large change's direction, and not its size. The other quantities are unchecked. No measured shift was compared for Lu. No measured shift was compared for Pm.", "limits": "There is no silicon channel, gate metal or fixed charge, and the layer was put at the interface by hand. The potentials have no explicit long-range electrostatics. PET-MAD's energies favour large dipoles more than r²SCAN's do, so it probably exaggerates differences between layers. The slab's free faces can set its gap. The melt's height is fixed by an assumed volume for each oxide, which the added thickness mostly repeats.", "note": "This is one small glass. Its step scatters from glass to glass by 0.6 to 1.2 V, depending on the layer, so only the mean of many is a prediction. A state's shares are as our DFT code divides it among the atoms, and another division would give other shares.", "caution": "Some of these results are doubtful; see the notes after them.", "zero_of_the_shifts": "The blank only adds HfO₂ to HfO₂, which should shift nothing, yet its vacuum step lies 0.26 ± 0.05 V from that of the stack with no layer, for an unknown cause. So the zero of these shifts is unsure by about that much, and those from the blank were mostly more negative than the measured ones.", "threshold_shift_of_all_cells_V": {"mean": -0.288, "standard_error": 0.068, "cells": 128, "mean_from_the_stack_with_no_layer": -0.024}, "r2SCAN": {"vacuum_step_hafnia_less_silica_eV": -1.134, "slab_gap_eV": 3.61, "highest_filled_state_shares": {"O": 0.91, "Si": 0.0, "Hf": 0.03, "Lu": 0.06, "Pm": 0.0}, "lowest_empty_state_shares": {"O": 0.47, "Si": 0.0, "Hf": 0.53, "Lu": 0.0, "Pm": 0.0}, "threshold_shift_V": -0.294, "largest_force_left_eV_per_angstrom": 0.117, "dopants": {"Lu": {"effective_coordination_number": 5.77, "oxygen_bond_angstrom": 2.232, "share_of_its_oxygens_on_Si": 0.54, "share_of_its_oxygens_on_Hf": 0.5}, "Pm": {"effective_coordination_number": 5.36, "oxygen_bond_angstrom": 2.397, "share_of_its_oxygens_on_Si": 0.77, "share_of_its_oxygens_on_Hf": 0.23}}, "Si_O_Si_bridges": 40, "oxygens_on_one_Si": 16, "O_O_bonds": 0}, "structure_from_the_learned_potentials": {"cell_angstrom": [10.5, 10.5, 29.0], "elements": "O Si Si Si O O O Si O O O Si Si O Si O Si Si Si O Si O O Si O O O Si Si O O O O O Si O O Si O O Si O O O O Si O O Si O O O O Si O Si O O O Si Si O O Si O O O O O O O O O O O O O O O Hf O O O Hf O O O Hf O O Hf O Hf O O O O Hf O O O Hf O O Hf O O Hf Hf Hf O O O Hf O Hf O O O O O Hf Hf Hf Hf O O O Hf Hf O O Hf O O O Hf Hf Hf O Hf O O O Lu Pm O Lu O O Lu O O Pm O Lu O Lu O O O O Lu O", "tags": "00111100000110111001000110100110001110100111110011010100111110001101111012212111111212121221211121122221122121122121221212122111122212221121222111111111111111111111", "positions_angstrom": [[3.377, 3.662, 5.857], [4.443, 4.417, 6.841], [7.083, 6.484, 9.066], [3.5, 9.325, 12.228], [7.545, 7.4, 12.734], [0.674, 6.26, 11.905], [4.053, 10.207, 8.306], [3.452, 9.07, 7.303], [10.32, 10.194, 5.671], [0.429, 7.787, 6.954], [9.6, 4.135, 7.168], [2.498, 0.198, 14.661], [4.772, 0.248, 9.638], [0.727, 4.237, 5.213], [6.986, 1.366, 16.326], [4.345, 1.785, 9.832], [0.768, 7.744, 11.345], [1.226, 7.245, 8.302], [0.24, 4.218, 8.287], [7.511, 0.939, 17.824], [5.361, 7.169, 6.785], [0.87, 9.965, 8.126], [9.397, 2.346, 5.18], [8.289, 7.992, 11.454], [0.612, 1.269, 10.078], [4.699, 8.564, 6.399], [8.418, 1.335, 11.158], [9.644, 3.925, 5.582], [10.428, 0.563, 8.801], [2.072, 8.615, 11.858], [9.032, 10.316, 9.229], [4.219, 6.012, 6.718], [7.773, 5.666, 7.813], [6.551, 6.678, 5.793], [0.82, 2.788, 10.66], [5.942, 4.904, 12.88], [10.283, 3.698, 9.754], [0.819, 9.331, 6.625], [0.689, 1.519, 17.467], [2.749, 7.837, 8.14], [1.814, 3.294, 6.06], [8.166, 7.299, 9.963], [9.115, 5.321, 14.893], [3.208, 0.194, 13.165], [6.263, 5.664, 10.191], [0.54, 8.691, 15.295], [6.019, 4.172, 6.448], [0.948, 5.666, 8.398], [7.825, 0.14, 10.236], [6.399, 0.312, 9.492], [9.992, 1.498, 7.547], [9.829, 8.443, 11.77], [1.41, 1.772, 5.65], [3.79, 3.272, 9.748], [2.364, 9.515, 6.175], [7.235, 5.285, 6.303], [1.185, 7.255, 15.067], [2.266, 3.283, 10.155], [0.741, 7.812, 9.725], [7.777, 2.54, 12.02], [5.938, 4.559, 11.299], [4.112, 3.984, 8.366], [5.928, 7.349, 8.313], [10.37, 1.303, 5.966], [4.384, 4.098, 11.039], [0.928, 3.02, 12.249], [1.483, 3.366, 7.658], [7.534, 9.464, 11.325], [4.239, 9.904, 10.891], [6.843, 3.289, 10.919], [4.547, 8.397, 12.994], [8.346, 4.826, 5.187], [4.138, 3.58, 18.266], [3.353, 5.227, 22.003], [10.352, 10.476, 22.0], [9.719, 3.842, 19.139], [6.852, 7.754, 21.812], [6.57, 6.385, 17.816], [2.071, 4.869, 14.055], [3.133, 7.387, 19.541], [6.725, 3.874, 18.779], [8.535, 1.652, 20.162], [3.21, 9.914, 15.838], [10.353, 3.753, 23.388], [8.324, 6.101, 20.191], [8.601, 2.459, 23.76], [8.534, 8.481, 17.848], [1.602, 1.09, 22.282], [6.603, 2.945, 16.22], [5.102, 7.712, 23.768], [3.353, 3.752, 23.385], [1.484, 8.683, 19.663], [5.104, 1.089, 22.282], [3.864, 4.15, 15.853], [1.638, 6.132, 20.232], [8.362, 1.04, 15.477], [3.351, 2.5, 21.799], [6.983, 0.157, 19.601], [1.791, 1.022, 20.127], [1.606, 4.899, 23.819], [3.352, 10.474, 21.996], [8.602, 6.345, 22.3], [1.602, 2.459, 23.753], [6.486, 5.462, 15.498], [2.57, 5.943, 15.801], [8.603, 10.156, 23.816], [10.353, 5.229, 22.007], [6.847, 7.488, 19.479], [10.352, 9.009, 23.395], [2.516, 2.855, 16.91], [2.655, 6.238, 17.9], [5.102, 2.458, 23.754], [10.345, 2.504, 21.801], [0.875, 5.19, 18.604], [5.103, 4.898, 23.818], [9.953, 8.306, 19.485], [10.344, 7.756, 21.813], [8.6, 7.713, 23.774], [10.189, 6.689, 18.226], [6.851, 2.502, 21.8], [5.908, 0.314, 15.765], [8.602, 1.092, 22.285], [7.977, 3.92, 20.122], [5.105, 6.341, 22.296], [6.854, 3.751, 23.388], [8.187, 9.112, 20.224], [3.511, 8.874, 18.265], [10.24, 10.323, 18.973], [1.913, 10.135, 18.245], [3.353, 9.007, 23.391], [6.854, 5.227, 22.004], [1.604, 10.154, 23.813], [0.075, 1.93, 19.375], [5.101, 10.154, 23.814], [1.6, 7.713, 23.766], [8.604, 4.9, 23.82], [5.647, 4.582, 17.168], [3.539, 2.265, 19.657], [6.853, 9.007, 23.394], [1.276, 4.43, 16.723], [1.603, 6.342, 22.296], [6.853, 10.474, 22.0], [3.35, 7.752, 21.811], [1.76, 3.295, 19.112], [5.681, 6.884, 13.966], [3.208, 3.246, 13.287], [9.401, 8.737, 15.21], [8.232, 6.926, 16.262], [6.699, 8.237, 15.322], [6.008, 9.185, 18.7], [7.513, 3.981, 14.439], [3.272, 1.188, 17.985], [2.428, 1.81, 15.057], [7.42, 9.94, 13.93], [5.044, 6.725, 20.122], [0.021, 4.91, 13.302], [5.231, 1.154, 20.158], [4.944, 8.963, 16.599], [6.911, 1.974, 13.265], [1.043, 9.978, 14.411], [0.779, 9.183, 16.852], [4.186, 7.047, 15.606], [9.372, 10.282, 16.976], [8.785, 3.638, 12.657]]}, "structure_after_r2SCAN": {"cell_angstrom": [10.5, 10.5, 29.0], "elements": "O Si Si Si O O O Si O O O Si Si O Si O Si Si Si O Si O O Si O O O Si Si O O O O O Si O O Si O O Si O O O O Si O O Si O O O O Si O Si O O O Si Si O O Si O O O O O O O O O O O O O O O Hf O O O Hf O O O Hf O O Hf O Hf O O O O Hf O O O Hf O O Hf O O Hf Hf Hf O O O Hf O Hf O O O O O Hf Hf Hf Hf O O O Hf Hf O O Hf O O O Hf Hf Hf O Hf O O O Lu Pm O Lu O O Lu O O Pm O Lu O Lu O O O O Lu O", "tags": "00111100000110111001000110100110001110100111110011010100111110001101111012212111111212121221211121122221122121122121221212122111122212221121222111111111111111111111", "positions_angstrom": [[3.377, 3.662, 5.857], [4.443, 4.417, 6.841], [7.066, 6.471, 9.063], [3.483, 9.272, 12.19], [7.432, 7.4, 12.684], [0.629, 6.095, 11.737], [4.053, 10.207, 8.306], [3.452, 9.07, 7.303], [10.32, 10.194, 5.671], [0.429, 7.787, 6.954], [9.6, 4.135, 7.168], [2.221, 0.077, 14.505], [4.773, 0.224, 9.632], [0.727, 4.237, 5.213], [6.669, 1.161, 16.098], [4.373, 1.767, 9.809], [0.776, 7.618, 11.314], [1.226, 7.245, 8.302], [0.24, 4.218, 8.287], [7.172, 0.702, 17.587], [5.361, 7.169, 6.785], [0.87, 9.965, 8.126], [9.397, 2.346, 5.18], [8.296, 7.96, 11.463], [0.604, 1.226, 10.089], [4.699, 8.564, 6.399], [8.444, 1.371, 10.951], [9.644, 3.925, 5.582], [10.428, 0.563, 8.801], [2.148, 8.381, 11.86], [9.046, 10.241, 9.164], [4.219, 6.012, 6.718], [7.773, 5.666, 7.813], [6.551, 6.678, 5.793], [0.791, 2.748, 10.637], [5.962, 4.818, 12.788], [10.27, 3.668, 9.736], [0.819, 9.331, 6.625], [0.42, 1.299, 17.216], [2.749, 7.837, 8.14], [1.814, 3.294, 6.06], [8.143, 7.275, 9.975], [8.939, 5.173, 14.803], [3.016, 0.121, 13.058], [6.199, 5.65, 10.15], [0.261, 8.528, 15.038], [6.019, 4.172, 6.448], [0.948, 5.666, 8.398], [7.851, 0.094, 10.17], [6.393, 0.208, 9.486], [9.992, 1.498, 7.547], [9.852, 8.304, 11.809], [1.41, 1.772, 5.65], [3.768, 3.234, 9.73], [2.364, 9.515, 6.175], [7.235, 5.285, 6.303], [0.92, 7.09, 14.798], [2.246, 3.208, 10.135], [0.731, 7.831, 9.71], [7.697, 2.463, 11.86], [5.895, 4.499, 11.213], [4.112, 3.984, 8.366], [5.928, 7.349, 8.313], [10.37, 1.303, 5.966], [4.326, 4.048, 11.046], [0.868, 2.942, 12.224], [1.483, 3.366, 7.658], [7.63, 9.482, 11.348], [4.2, 9.875, 10.862], [6.793, 3.255, 10.76], [4.66, 8.546, 13.019], [8.346, 4.826, 5.187], [3.861, 3.39, 18.088], [3.05, 4.96, 21.773], [10.049, 10.209, 21.77], [9.433, 3.597, 18.906], [6.549, 7.487, 21.583], [6.304, 6.153, 17.653], [1.947, 4.799, 13.867], [2.817, 7.163, 19.321], [6.448, 3.619, 18.575], [8.245, 1.404, 19.927], [2.88, 9.778, 15.71], [10.05, 3.486, 23.158], [8.018, 5.839, 19.973], [8.298, 2.192, 23.53], [8.286, 8.345, 17.631], [1.299, 0.823, 22.052], [6.314, 2.742, 16.021], [4.798, 7.445, 23.538], [3.05, 3.485, 23.155], [1.181, 8.454, 19.399], [4.801, 0.822, 22.052], [3.623, 3.971, 15.658], [1.315, 5.892, 19.998], [8.03, 0.833, 15.242], [3.048, 2.234, 21.569], [6.697, -0.084, 19.374], [1.511, 0.801, 19.899], [1.303, 4.632, 23.589], [3.049, 10.207, 21.767], [8.299, 6.078, 22.07], [1.299, 2.192, 23.523], [6.277, 5.27, 15.352], [2.326, 5.81, 15.601], [8.3, 9.889, 23.586], [10.05, 4.962, 21.777], [6.532, 7.237, 19.309], [10.048, 8.742, 23.165], [2.233, 2.688, 16.735], [2.354, 6.033, 17.689], [4.799, 2.191, 23.524], [10.042, 2.237, 21.571], [0.55, 4.957, 18.37], [4.8, 4.631, 23.588], [9.651, 8.1, 19.229], [10.04, 7.489, 21.584], [8.297, 7.446, 23.545], [9.837, 6.442, 17.972], [6.548, 2.235, 21.57], [5.56, 0.159, 15.505], [8.299, 0.825, 22.055], [7.698, 3.656, 19.907], [4.802, 6.074, 22.066], [6.551, 3.484, 23.158], [7.899, 8.864, 20.021], [3.245, 8.652, 18.066], [9.959, 10.128, 18.737], [1.649, 9.914, 17.978], [3.05, 8.74, 23.162], [6.551, 4.96, 21.775], [1.301, 9.887, 23.583], [-0.205, 1.684, 19.14], [4.798, 9.887, 23.584], [1.297, 7.446, 23.537], [8.301, 4.633, 23.59], [5.378, 4.374, 16.98], [3.267, 2.037, 19.436], [6.55, 8.74, 23.164], [1.005, 4.255, 16.478], [1.3, 6.075, 22.066], [6.55, 10.207, 21.77], [3.047, 7.485, 21.581], [1.469, 3.07, 18.849], [5.538, 6.733, 13.869], [3.043, 3.108, 13.238], [9.128, 8.598, 14.96], [8.027, 6.741, 16.14], [6.477, 8.075, 15.24], [5.738, 8.938, 18.485], [7.383, 3.803, 14.333], [2.999, 0.993, 17.766], [2.154, 1.687, 14.87], [7.038, 9.744, 13.765], [4.731, 6.475, 19.91], [-0.104, 4.835, 13.21], [4.933, 0.894, 19.936], [4.672, 8.8, 16.406], [6.782, 1.813, 13.016], [0.793, 9.84, 14.198], [0.49, 8.952, 16.617], [3.947, 6.902, 15.397], [9.1, 10.114, 16.72], [8.685, 3.537, 12.56]]}, "notes_on_the_results": {"known_limit": "Where our DFT code holds a lanthanide's 4f shell in the core, it uses pslibrary's PAW files with an added f projector. That projector was set by agreement with VASP, so a repeat in VASP isn't wholly independent. "}, "run_times": ["melt and quench of 2 cells with the learned potential PET-MAD, 64 runs (164 atoms): 2,552 to 5,030 s each on 4 vCPUs (AMD EPYC, Intel Xeon).", "r²SCAN relaxation in our DFT code, 128 runs (164 atoms): 147 to 1,136 s each on 16 vCPUs (AMD EPYC, Intel Xeon).", "HSE06 single point in our DFT code, 4 runs (164 atoms): 464 to 1,301 s each on 16 vCPUs (AMD EPYC, Intel Xeon)."]}